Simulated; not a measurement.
{"formula": "BeSiN2", "space_group": "I-42d", "property": "point defect", "of": {"defect": "Si on Be's site"}, "method": {"name": "HSE06 supercell at one k-point, with the atoms held where r²SCAN left them after a search in PBEsol, and corrected for its size", "program": "VASP 6.6.1, with our DFT code for the band gap and the permittivities, and pydefect 0.10.1 for the correction"}, "notes": ["Charges from +2 to 0 were calculated, in a supercell of 96 atoms whose images lie 9.5 Å apart. There, at one mean-value k-point, away from Γ, VASP relaxed ten defect structures with PBEsol, and then, with r²SCAN, the best at each charge that the defect held. A relaxation stops, often at its first step in the second functional, once it is predicted to gain under 4 meV more in the first or 8 meV in the second, and that gain is counted. One that runs out of steps may have up to 50 meV left. The size correction (after Kumagai and Oba) uses a static permittivity of 8.2 to 8.4 by axis.", "Only the nearest neighbours are listed, so longer bonds may be left out.", "The remaining notes are on the crystal's structure and ground state.", "The gap in r²SCAN is typically 20 to 30% too narrow, by our tests."], "caution": "Some of these results are doubtful; see the notes after them.", "structure": {"cell": {"a": 4.051, "c": 8.116}, "sites": [["Be", "4a", 0, 0, 0], ["Si", "4b", 0, 0, 0.5], ["N", "8d", 0.2558, 0.25, 0.125]], "relaxed_in": "r²SCAN", "starting_structure": "a calculated one from the Alexandria database"}, "values": {"host_band_gap_eV": 4.87, "stable_charges": null, "transition_levels": [{"charges": "+2/0", "above_valence_band_eV": null, "below_conduction_band_eV": null}]}, "ground_state": {"method": "r²SCAN", "program": "our DFT code", "energy_above_hull_meV_per_atom": 0, "magnetic_order": "none"}, "notes_on_the_results": {"notes": ["VASP then ran HSE06 on two of the defect's structures and on the perfect cell, with the atoms held. Those are the states that were stable in r²SCAN or might become so, and the hybrid hasn't tested any other charge. The valence-band top is the perfect cell's highest level, moved by r²SCAN's step from its k-point to the true top, and the gap of 4.9 eV is HSE06's by our DFT code.", "As the Fermi level rises through the gap, the defect's charge seems to go from +2 to 0. (+2/0) isn't settled: at a charge of +1, the search for a trapped electron found only one that has at most a quarter of its orbital on any one atom, and whose depth this method can't give. Whatever that state's energy, the charges +2 and 0 cross 4.48 eV above the valence-band top and 0.39 eV below the conduction-band bottom. The charge of 0 may not be stable at all, since the state at a charge of +1 may lie lower. No negative state was found to be stable in the gap.", "Counting from the valence-band top, the study from r²SCAN's energies, in the same gap, has (+2/0) unsettled at 4.55 eV.", "At a charge of +2, it has 4 N at 1.74 Å, where Be had 4 N at 1.77 Å. At a charge of 0, it has 4 N at 1.78 to 1.99 Å, where Be had 4 N at 1.77 Å, and lies 0.3 Å off the site.", "No run was made at a negative charge, since the search stops where PBEsol shows no level of the defect's own for more electrons, so such a state isn't ruled out.", "HSE06 often makes so wide a gap too narrow, by a few tenths of an eV or, in the widest, by over 2 eV, so levels may lie further from one edge or both than is given, and one just inside the true gap may be missed.", "Another form of this crystal is 2 meV per atom lower, so this one may be unstable to a distortion that this supercell can't hold."], "on_the_method": {"known_error": "This sort of defect wasn't checked systematically, but donors' levels deeper than 0.1 eV were 0.3 eV from measured ones on average, and anion vacancies' 0.5 eV."}}, "run_times": {"this_property": ["Our DFT code, r²SCAN single point (8 atoms, 128 k-points): 5 s on 4 vCPUs (Intel Xeon).", "Our DFT code, HSE06 single point with band energies (8 atoms, 75 k-points, bands at 1 k-point): 8 s on 16 vCPUs (Intel Xeon).", "Our DFT code, r²SCAN single point with band energies (8 atoms, 245 k-points, bands at 4 k-points): 5 s on 4 vCPUs (Intel Xeon).", "Our DFT code, r²SCAN DFPT Γ-point phonons, permittivity and Born charges with their ground state (8 atoms, 128 k-points, further k-points of its own for the field's response): 17 s on 4 vCPUs (AMD EPYC).", "pydefect, finite-size charge corrections, 14 runs: 2 to 4 s each on 4 vCPUs, summing to 39 s.", "Its runs, timed or not, include those on the perfect crystal, and the semilocal search for the defect's structures."]}}